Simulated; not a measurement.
{"formula": "BiCu3Se4", "space_group": "Pmn2_1", "property": "relaxed structure and formation energy", "method": {"name": "r²SCAN", "program": "dft", "known_error": "On compounds other than oxides and halides in our tests, it missed measured formation enthalpies by 0.06 eV per atom and volumes by 1.6% on average. Its competing phases and elements may have used any of our builds. Put on one zero, their energies agreed within 0.13 meV per atom in nine of ten, but about one magnetic run in fifty ended in another state."}, "notes": ["A learned potential took the relaxation's first steps, and DFT finished it. No distortion of lower symmetry was looked for, except any that an order of spins or orbitals brings, so the crystal may be unstable against one.", "The hull is built from a list of measured and predicted phases of these elements, in the same method. Most of those were relaxed by a learned potential and then loosely by DFT, which in a few left the potential's cell as it was.", "In our tests the cohesive energies of 22 transition metals missed by 0.4 eV per atom on average, and a compound carries its elements' errors in proportion.", "Without spin–orbit coupling, which lowers free atoms of Tl, Pb, Bi and Po, the cohesive energy is too high.", "The states at the Fermi level are averaged over about 0.1 eV.", "A label such as Cu1 counts that element's sites, in the structure's order.", "The formation energy is relative to rhombohedral Bi, fcc Cu and trigonal Se."], "structure": {"cell": {"a": 8.025, "b": 6.895, "c": 6.744}, "sites": [["Bi", "2a", 0, 0.1674, 0], ["Cu", "2a", 0, 0.8248, 0.4987], ["Cu", "4b", 0.2493, 0.3325, 0.4941], ["Se", "2a", 0, 0.1591, 0.4188], ["Se", "2a", 0, 0.7942, 0.8508], ["Se", "4b", 0.2225, 0.6481, 0.3466]], "relaxed_in": "r²SCAN", "before_relaxation": {"source": "a guess, made by putting other elements into another crystal's structure, and relaxing or resizing it with learned potentials", "space_group": "Pmn2_1", "cell": {"a": 8.054, "b": 6.962, "c": 6.706}, "sites": [["Bi", "2a", 0, 0.1642, 0], ["Cu", "2a", 0, 0.8229, 0.4968], ["Cu", "4b", 0.2487, 0.3349, 0.4905], ["Se", "2a", 0, 0.1591, 0.4182], ["Se", "2a", 0, 0.7938, 0.8509], ["Se", "4b", 0.224, 0.6492, 0.3462]]}}, "values": {"formation_energy_eV_per_atom": -0.224, "energy_above_hull_meV_per_atom": 47, "cohesive_energy_eV_per_atom": 3.23, "band_gap_eV": 0.0, "states_at_fermi_level_per_eV_per_atom": 0.76, "unenhanced_sommerfeld_coefficient_mJ_per_K2_per_mol_of_atoms": 1.79, "density_g_per_cm3": 6.37, "volume_Å3_per_atom": 23.32, "magnetic_order": "none", "formation_energy_with_spin_orbit_eV_per_atom": -0.202, "band_gap_with_spin_orbit_eV": 0.0, "states_at_fermi_level_with_spin_orbit_per_eV_per_atom": 0.74, "dimensions_of_bonding": 3, "is_polar": true, "nearest_neighbours_Å": {"Cu–Se": 2.37, "Bi–Se": 2.76}, "neighbours": {"Bi": "4 Se (1 at 2.76, 2 at 2.77 and 1 at 2.82 Å) [BiSe₄ tetrahedron]", "Cu1": "4 Se (1 at 2.37, 1 at 2.38 and 2 at 2.39 Å) [CuSe₄ tetrahedron, angles 97 to 113°]", "Cu2": "4 Se (1 at 2.38, 1 at 2.39 and 2 at 2.40 Å) [CuSe₄ tetrahedron, angles 104 to 116°]", "Se1": "3 Cu (1 at 2.37 and 2 at 2.38 Å) and 1 Bi at 2.82 Å", "Se2": "3 Cu (1 at 2.38 and 2 at 2.40 Å) and 1 Bi at 2.76 Å", "Se3": "3 Cu (2 at 2.39 and 1 at 2.40 Å) and 1 Bi at 2.77 Å"}, "shortest_distances_of_other_pairs_Å": {"Cu–Cu": 3.94, "Bi–Cu": 3.99}, "lowest_mixture_of_other_formulas": [{"formula": "CuSe", "space_group": "P-3m1", "share_of_atoms": 0.375, "formation_energy_eV_per_atom": -0.203, "structure_is_from": "our own calculations"}, {"formula": "Bi2Se3", "space_group": "R-3m", "share_of_atoms": 0.312, "formation_energy_eV_per_atom": -0.431, "structure_is_from": "the Materials Project"}, {"formula": "Cu3Se2", "space_group": "P-42_1m", "share_of_atoms": 0.312, "formation_energy_eV_per_atom": -0.191, "structure_is_from": "the Materials Project"}], "energy_above_that_mixture_meV_per_atom": 47}, "notes_on_the_results": {"notes": ["The values with spin–orbit coupling rest on a further run, with no atom moved. All the others leave it out. In our tests on four compounds of Pb, formation energies lay 0.12 eV per atom below measured enthalpies on average without the coupling, and 0.03 below with it. The coupling's change in the states at the Fermi level is only rough, above all near a band's edge, since its tetrahedra aren't corrected for the bands' curvature.", "Through its 4 Se, Bi shares corners with 12 Cu. Through its 4 Se, each Cu shares corners with 4 Bi and 8 Cu (Cu–Se–Cu 111 to 118°).", "Another structure of this formula, one built by analogy with a form of Cu₃SbSe₄, in space group I-42m, lies 9 meV per atom below the crystal. That structure has a formation energy of −0.233 eV per atom and 23.3 Å³ per atom, and is listed with 8 atoms in its primitive cell. On its own mesh of k-points, that structure's gap is zero in r²SCAN.", "The relaxed crystal is itself among the listed phases, one built by analogy with a form of Cu₃PSe₄.", "No lower state came from starting with parallel or opposed spins."]}, "run_times": {"relaxation_and_ground_state": ["The learned potential PET-MAD, first guess at the structure, which DFT may not use (16 atoms): 9 s on 4 vCPUs (Intel Xeon).", "r²SCAN single point, 2 runs (16 atoms): 34 s (96 k-points, light settings) and 52 s (36 k-points, spin-polarised) on 4 vCPUs (AMD EPYC).", "r²SCAN single point, 10 runs: from 24 s to 49 s (both of those: 16 atoms, 96 k-points, spin-polarised, light settings) on 16 vCPUs (AMD EPYC), summing to 5.6 min.", "r²SCAN relaxation (16 atoms, 96 k-points, 5 steps): 29 s on 16 vCPUs (AMD EPYC).", "r²SCAN single point with band energies (16 atoms, 120 k-points, bands at 138 k-points): 60 s on 16 vCPUs (AMD EPYC).", "r²SCAN single point with density of states (16 atoms, 54 k-points, 432-point k-mesh for the density of states): 26 s on 16 vCPUs (AMD EPYC).", "r²SCAN+SOC single point with density of states (16 atoms, 54 k-points, 432-point k-mesh for the density of states): 1.8 min on 16 vCPUs (AMD EPYC).", "Together these used 2.6 vCPU-hours."]}}